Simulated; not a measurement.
{"formula": "MgMnSc2O6", "space_group": "R-3", "property": "band gap and magnetic moments under pressure", "method": {"name": "r²SCAN+U (U = 1.7 eV on Mn), from cells of slightly less and more volume with the shape and atoms relaxed, at 0 K", "program": "dft", "known_error": "In our tests of r²SCAN on nine mostly stiff crystals without moments, the gap's dE/d ln V was on average 1.0 eV from the measured one and its dE/dP 7 meV per GPa, though a soft crystal's error per GPa can be many times that, and those tests say nothing of a magnet's slopes."}, "notes": ["The remaining notes are on the crystal's structure and ground state.", "In our tests on oxides, the gap in r²SCAN with a U missed measured ones by 0.5 eV on average, and was about as often too wide as too narrow.", "r²SCAN+U can choose the wrong magnetic order, or give one to a crystal that really has none."], "values": {"gap_slope_with_pressure_meV_per_GPa": 35.9, "gap_slope_with_log_volume_eV": -5.03, "least_direct_gap_slope_with_log_volume_eV": -4.69, "log_moment_slope_with_log_volume": 0.39, "hydrostatic_bulk_modulus_GPa": 140}, "structure": {"cell": {"a": 5.269, "c": 13.18}, "sites": [["Mg", "3a", 0, 0, 0], ["Mn", "3b", 0, 0, 0.5], ["Sc", "6c", 0, 0, 0.2855], ["O", "18f", 0.0295, 0.2997, 0.5878]], "relaxed_in": "r²SCAN+U (U = 1.7 eV on Mn)", "starting_structure": "a calculated one from the Alexandria database"}, "ground_state": {"method": "r²SCAN+U", "program": "dft", "energy_above_hull_meV_per_atom": 92, "band_gap_eV": 2.92, "magnetic_order": "ferromagnetic"}, "notes_on_the_results": {"notes": ["With 2% less and more volume (steps of 0.02 in ln V), and the shape and atoms relaxed, in the same magnetic order, the pressure changes by +2.90 and −2.70 GPa, which is a bulk modulus of 140 GPa. Each 1% of volume changes a by 0.25% and c by 0.49%.", "The r²SCAN+U gap changes by +100 meV when squeezed and by −101 meV when stretched, so dE/d ln V is −5.03 eV and dE/dP is 35.9 meV per GPa.", "The least direct gap changes by +93 meV when squeezed and by −95 meV when stretched, so its dE/d ln V is −4.69 eV and its dE/dP is 33.5 meV per GPa.", "The integral of the spin density's size, which is 0.34 μB per atom, changes by −0.75% when squeezed and by +0.83% when stretched, so d ln m/d ln V is 0.39. The net moment doesn't change."]}, "run_times": {"this_property": ["r²SCAN+U relaxation in a fixed cell, 5 runs (10 atoms, 7×7×7 k-mesh, spin-polarised): from 7 s (1 step) to 13 s (4 steps) on 16 vCPUs (AMD EPYC), summing to 51 s.", "r²SCAN+U single point with band energies, 3 runs (10 atoms, 7×7×7 k-mesh, bands at 42 k-points, spin-polarised): 7 to 13 s each on 16 vCPUs (AMD EPYC), summing to 28 s.", "Together these used 21 vCPU-minutes."]}}